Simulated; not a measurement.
{"formula": "ScAg8In2", "space_group": "C2/m", "property": "relaxed structure and formation energy", "method": {"name": "r²SCAN", "program": "dft", "known_error": "On alloys and other crystals with few anions or none in our tests, it missed measured formation enthalpies by 0.05 eV per atom and volumes by 1.5% on average. Its competing phases and elements may have used any of our builds. Put on one zero, their energies agreed within 0.13 meV per atom in nine of ten, but about one magnetic run in fifty ended in another state."}, "notes": ["A learned potential took the relaxation's first steps, and DFT finished it. No distortion of lower symmetry was looked for, except any that an order of spins or orbitals brings, so the crystal may be unstable against one.", "The hull is built from a list of measured and predicted phases of these elements, in the same method. Most of those were relaxed by a learned potential and then loosely by DFT, which in a few left the potential's cell as it was.", "In our tests the cohesive energies of 22 transition metals missed by 0.4 eV per atom on average, and a compound carries its elements' errors in proportion.", "The states at the Fermi level are averaged over about 0.1 eV.", "A label such as Ag1 counts that element's sites, in the structure's order.", "The formation energy is relative to hcp Sc (ferromagnetic in r²SCAN, unlike the real metal; the moments lower that metal by about 40 meV per Sc atom), fcc Ag and tetragonal In.", "Our list of phases has no other structure of this formula, so none was compared."], "structure": {"cell": {"a": 15.004, "b": 4.202, "c": 6.69, "beta": 106.09}, "sites": [["Sc", "2a", 0, 0, 0], ["Ag", "4i", 0.0897, 0, 0.4592], ["Ag", "4i", 0.1794, 0, 0.9111], ["Ag", "4i", 0.3658, 0, 0.8138], ["Ag", "4i", 0.4559, 0, 0.2705], ["In", "4i", 0.2732, 0, 0.3484]], "relaxed_in": "r²SCAN", "before_relaxation": {"source": "a calculated one from the Alexandria database", "space_group": "C2/m", "cell": {"a": 15.343, "b": 4.189, "c": 6.778, "beta": 105.69}, "sites": [["Sc", "2a", 0, 0, 0], ["Ag", "4i", 0.0893, 0, 0.4576], ["Ag", "4i", 0.1786, 0, 0.9115], ["Ag", "4i", 0.3659, 0, 0.8147], ["Ag", "4i", 0.4566, 0, 0.2707], ["In", "4i", 0.2741, 0, 0.3493]]}}, "values": {"formation_energy_eV_per_atom": -0.081, "energy_above_hull_meV_per_atom": 64, "cohesive_energy_eV_per_atom": 2.97, "band_gap_eV": 0.0, "states_at_fermi_level_per_eV_per_atom": 0.35, "unenhanced_sommerfeld_coefficient_mJ_per_K2_per_mol_of_atoms": 0.82, "density_g_per_cm3": 9.32, "volume_Å3_per_atom": 18.42, "magnetic_order": "none", "dimensions_of_bonding": 3, "is_polar": false, "nearest_neighbours_Å": {"Ag–In": 2.87, "Ag–Ag": 2.88, "Sc–Ag": 2.91}, "neighbours": {"Sc": "12 Ag at 2.91 to 2.99 Å [cuboctahedron]", "Ag1": "8 Ag at 2.89 to 2.98 Å, 3 In (2 at 2.97 and 1 at 3.04 Å) and 1 Sc at 2.99 Å [cuboctahedron]", "Ag2": "3 In (1 at 2.87 and 2 at 2.94 Å), 1 Sc at 2.91 Å and 8 Ag at 2.94 to 3.04 Å [cuboctahedron]", "Ag3": "7 Ag at 2.88 to 3.04 Å, 2 Sc at 2.94 Å and 3 In (2 at 2.95 and 1 at 3.04 Å) [cuboctahedron]", "Ag4": "9 Ag at 2.88 to 2.99 Å, 1 In at 2.93 Å and 2 Sc at 2.97 Å [cuboctahedron]", "In": "10 Ag at 2.87 to 3.04 Å and 2 In at 3.13 Å [cuboctahedron]"}, "lowest_mixture_of_other_formulas": [{"formula": "Ag7In", "space_group": "Fm-3m", "share_of_atoms": 0.636, "formation_energy_eV_per_atom": -0.032, "structure_is_from": "Alexandria"}, {"formula": "ScAg2In", "space_group": "Fm-3m", "share_of_atoms": 0.333, "formation_energy_eV_per_atom": -0.337, "structure_is_from": "the Materials Project"}, {"formula": "Sc2AgIn5", "space_group": "Pbam", "share_of_atoms": 0.03, "formation_energy_eV_per_atom": -0.409, "structure_is_by_analogy": true}], "energy_above_that_mixture_meV_per_atom": 64}, "notes_on_the_results": {"notes": ["No lower state came from starting with parallel or opposed spins."]}, "run_times": {"relaxation_and_ground_state": ["The learned potential PET-MAD, first guess at the structure, which DFT may not use (11 atoms): 16 s on 4 vCPUs (AMD EPYC).", "r²SCAN single point, 5 runs (11 atoms): from 15 s (48 k-points, spin-polarised) to 19 s (240 k-points, light settings) on 4 vCPUs (Intel Xeon), summing to 85 s.", "r²SCAN single point, 8 runs: from 5 s (11 atoms, 160 k-points, spin-polarised, light settings) to 48 s (22 atoms, 120 k-points, spin-polarised, light settings) on 16 vCPUs, summing to 2.5 min.", "r²SCAN relaxation, 2 runs (11 atoms): 17 s (200 k-points, 10 steps) and 52 s (432 k-points, 6 steps) on 16 vCPUs.", "r²SCAN single point with band energies (11 atoms, 225 k-points, bands at 314 k-points): 14 s on 16 vCPUs (AMD EPYC).", "Together these used 70 vCPU-minutes."]}}